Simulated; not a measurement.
{"formula": "Ti2PdCuGa2", "space_group": "P-6m2", "property": "optical response and colour of a metal", "method": {"name": "r²SCAN", "program": "dft", "known_error": "In our tests on 21 metals, its reflectance near 633 nm missed the measured one by 4 percentage points in the median, but by 19 to 28 in copper, TiN and AuAl₂, and in an earlier test by 38 in VN."}, "notes": ["The spectrum is that of independent particles, without local fields or spin–orbit coupling. The free electrons' damping isn't calculated, but taken as 0.1 eV. The transitions between bands are smeared by 0.1 eV, and their lifetimes, which would smooth peaks and dips, are left out.", "A reflectance is a flat surface's at normal incidence, and the colour is that of its mirror reflection in daylight. They and ε are means over polarisations. The film is free-standing and has that mean ε, and the sunlight is AM1.5G. The sphere is far smaller than the wavelength, and a value for a range is a mean over photon energy.", "These are the figures of the magnetic order that is given, and can change much with that order. The plasma energy and colour can be far off if the moments are false.", "The lowest plasmon is taken as the first energy at which ε₁ rises through zero with an ε₂ under 2, or under 5 if that zero is sharp. The strongest peak of energy loss can lie far higher. Over 8 eV ε₁ often grazes zero, so the plasmon can be many eV wide, and another zero could have counted. Its energy hasn't been tested against measurement.", "The remaining notes are on the crystal's structure and ground state.", "r²SCAN can give a metal moments that are too large, or that the real one lacks, and can choose the wrong order."], "caution": "The crystal's structure or ground state is in some doubt; see the notes after the results.", "structure": {"cell": {"a": 4.276, "c": 5.657}, "sites": [["Ti", "2g", 0, 0, 0.2483], ["Pd", "1c", "1/3", "2/3", 0], ["Cu", "1f", "2/3", "1/3", 0.5], ["Ga", "1d", "1/3", "2/3", 0.5], ["Ga", "1e", "2/3", "1/3", 0]], "relaxed_in": "r²SCAN", "starting_structure": "a calculated one from the Open Quantum Materials Database"}, "values": {"unscreened_plasma_energy_of_free_electrons_eV": 3.7, "least_unscreened_plasma_energy_over_polarisations_eV": 2.82, "polarisation_of_plasmon_and_onset": "along c", "lowest_plasmon_eV": 15.0, "interband_onset_eV": null, "reflectance_percent": {"450 nm": 45, "550 nm": 53, "633 nm": 57, "650 nm": 58}, "permittivity_at_633_nm": {"ε1": -1.4, "ε2": 22}, "interband_ε2": {"0.5 eV": 33, "0.75 eV": 28, "1 eV": 27, "1.25 eV": 25, "1.5 eV": 25, "2 eV": 20, "3 eV": 11, "5 eV": 13}, "plasmonic_quality_−ε1/ε2_at_633_nm": 0.06, "colour_CIELAB": {"L*": 77, "a*": 2, "b*": 7, "C*": 8}, "sunlight_absorbed_by_an_opaque_piece_percent": 46, "daylight_through_a_10_nm_film_percent": 26, "width_of_hyperbolic_range_eV": 0.0, "absorption_of_a_small_sphere_in_water_um2_per_um3": {"400 to 700 nm": 16, "700 to 1350 nm": 4.3}, "mean_interband_ε2_from_800_to_2500_nm": 26}, "ground_state": {"method": "r²SCAN", "program": "dft", "energy_above_hull_meV_per_atom": 16, "magnetic_order": "ferromagnetic", "kind_of_order_is_decided_in_this_method": false}, "notes_on_the_results": {"notes": ["The free electrons' plasma energy is 3.70 eV (2.8 across c and 5.0 along c). The plasmon is given for light polarised along c, where the crystal conducts best. That polarisation's ε₁ first rises through zero at 3.13 eV, but with an ε₂ of 8.1 that is too damped to count as a plasmon. The lowest zero that is sharp, or has little loss, is the plasmon at 15.00 eV.", "Up to 8 eV, the mean ε₂ of the transitions between bands has a local peak of 18 at 4.4 eV. For light polarised along c, the ε₂ of the transitions between bands is already over 1 at 0.3 eV, the lowest energy that is looked at, so no onset is given. A clear window, in which it stays under 1 just above the plasmon, is looked for only where the plasmon lies under 5 eV.", "At 633 nm, by axis, ε is 1.3 + 23i across c and −6.8 + 19i along c. Depending on the polarisation, it reflects 55% across c and 61% along c, a contrast of 6 points.", "Between 0.5 and 5 eV, a small sphere of it in water absorbs with its most prominent peak at 3.08 eV, where its cross-section for each volume is 25 μm² per μm³ and ε is −0.85 + 8.4i for the polarisation that absorbs most. By 5 eV that cross-section has risen further, to 40. The sphere's plasmon needs ε₁ near −3.5 and a small ε₂.", "From 0.54 eV to 2.18 eV, ε₁ is negative for one polarisation and positive for another, and that is the widest of several such stretches. But to count as hyperbolic it has to be larger in size than ε₂ in both, and no such range is 0.05 eV wide. Within that stretch it comes nearest at 0.68 eV, where ε is 11 + 27i across c and −34 + 40i along c.", "The remaining notes are on the crystal's structure and ground state.", "The magnetic order is undecided, since the lowest states are too close to rank with confidence."]}, "run_times": {"this_property": ["r²SCAN single point with independent-particle optics (6 atoms, 12×12×12 k-mesh, 88 bands, k·p interpolation between the k-points, spin-polarised): 2.8 min on 4 vCPUs (AMD EPYC)."]}}